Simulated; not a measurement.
{"formula": "SrZn2Bi2", "space_group": "Fmmm", "property": "band gap", "method": {"name": "HSE06, without phonons or spin–orbit coupling, but for the values that name the coupling", "program": "dft", "known_error": "In our tests HSE06 closed several narrow gaps, of up to 0.3 eV, and an optical one of 0.75 eV. A zero can also be false where the real crystal has a lower symmetry."}, "caution": "The crystal's structure or ground state is in some doubt; see the notes after the results.", "values": {"band_gap_eV": 0.0, "band_gap_with_spin_orbit_eV": 0.0}, "structure": {"cell": {"a": 7.045, "b": 7.109, "c": 10.717}, "sites": [["Sr", "4a", 0, 0, 0], ["Zn", "8i", 0, 0, 0.3892], ["Bi", "8f", 0.25, 0.25, 0.25]], "relaxed_in": "r²SCAN+rVV10", "starting_structure": "a calculated one from the Alexandria database"}, "ground_state": {"method": "r²SCAN+rVV10", "program": "dft", "energy_above_hull_meV_per_atom": 118, "band_gap_eV": 0.0, "band_gap_with_spin_orbit_eV": 0.0, "magnetic_order": "none"}, "notes_on_the_results": {"notes": ["When HSE06 is made self-consistent with spin–orbit coupling, there is still no gap.", "The remaining notes are on the crystal's structure and ground state.", "The crystal's structure is within 0.1 Å of space group I4/mmm.", "Another structure of this formula, one built by analogy with a form of SrZn₂Sb₂, in space group P-3m1, lies 61 meV per atom below the crystal."]}, "run_times": {"this_property": ["HSE06 single point with band energies (5 atoms, 128 k-points, bands at 6 k-points): 19 s on 16 vCPUs (Intel Xeon).", "r²SCAN+SOC single point with band energies (5 atoms, 200 k-points, with a search for the band edges over many further k-points): 8 s on 16 vCPUs (Intel Xeon).", "HSE06+SOC single point with band energies (5 atoms, 128 k-points, bands at 4 k-points): 2.3 min on 16 vCPUs (Intel Xeon).", "r²SCAN single point, 2 runs (5 atoms): 5 s (75 k-points) and 15 s (768 k-points) on 4 vCPUs (Intel Xeon).", "r²SCAN single point with band energies (5 atoms, 360 k-points, bands at 266 k-points): 38 s on 4 vCPUs (Intel Xeon).", "Together these used 48 vCPU-minutes."]}}